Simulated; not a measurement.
{"step": "SiClF* → SiF* + Cl*", "face": "TaSi₂(10-12)", "about": "Part of a network of reactions for the thermal atomic layer deposition of TaSi2 on itself. The slab was cut from the crystal at rev-vdW-DF2's lattice (a = 4.800, c = 6.586 Å), and is 7.6 Å thick, with its lowest 52% of atoms held and Si outermost. In rev-vdW-DF2 it had the lowest surface energy of 24 endings of 6 low-index faces that aren't polar, each in its smallest cell, at chemical potentials midway between those of the film's equilibria with its two neighbouring solids. In rev-vdW-DF2's tests of this slab with Cl, CO and an adatom, a finer k-mesh than the energies' moved an energy of adsorption by up to 0.009 eV (0.6%), a wider cell (where the site was the same) by 0.01 eV (0.7%), and more held layers by 0.06 eV (3.8%), where the percentages are of those energies' mean size.", "method": "Plane-wave PAW DFT in our DFT code. rev-vdW-DF2 made the structures and vibrations, from starts that learned potentials proposed, and r²SCAN+rVV10, optB88-vdW and RPBE are single points on those structures. optB88-vdW is close kin to rev-vdW-DF2, so their agreement shows little, and RPBE has no dispersion, so it binds large fragments too weakly. A star marks what is adsorbed. Each fragment is alone in its cell on a clean face, where a film that grows is crowded and rough. Energies are electronic, with no zero-point energy unless they say so. The slab is Ta27Si60, with its lowest 45 atoms held, in a cell of 1.53 nm² by 22.5 Å, with a dipole correction. Its k-mesh is 2×2 shifted for structures and 3×3 shifted for energies, which are extrapolated from a Gaussian smearing of 0.2 eV. Each energy had a search for lower electronic states. rev-vdW-DF2's also tested for a magnet, and the other methods have spin only where it found one. Wavenumbers are with the slab held still, so by the reduced mass the stretch of a bond to one of its atoms is too low, by up to about half where that atom is much the lighter. Reactants and products are each at their lowest found, and apart, from runs that aren't among those timed here. Atoms count as bonded within 1.22 times the sum of their covalent radii plus 0.1 Å, and hollows of different stacking aren't told apart.", "search": "The learned potential PET-MAD began 18 scans and 40 guesses with the bonds half made, and refined the lowest, which it also tried at 24 other places. Another learned potential climbed from 32 copies of the lowest tops. DFT tried 3 of the lowest paths, and a lower one may exist. Moves between sites and conformers are taken to be faster than the step. One calculator jumped between all these structures, which is the likely cause of any warning on its trajectory's energy.", "known_errors": ["Against 15 barriers of small molecules on Ru, Rh, Ir and NiAl, derived from measurements (three are those of functionals that match molecular beams, one of them RPBE), the mean absolute error was 0.41 eV (46% of the mean size) in rev-vdW-DF2, 0.50 (55%) in r²SCAN+rVV10, 0.35 (39%) in optB88-vdW and 0.16 (18%) in RPBE. On average rev-vdW-DF2 put the 7 from the gas 0.56 eV (77%) too low, the 5 splittings on the surface 0.29 eV (31%) too low and the 3 recombinations 0.28 eV (22%) too high. In rev-vdW-DF2, 29 differences between them of over 0.2 eV (0.87 on average) were 58% off, and 86% had the right sign. So rev-vdW-DF2 missed our pass mark (0.2 eV and 25%, with differences under 50% off and 85% right in sign). RPBE met it. Trends between faces are barely tested. No measured case had a halogen, a precursor or a large ligand, or was on Mo or a silicide.", "A random 162 steps were searched again on PET-MAD alone, about three times as hard and from another seed. In rev-vdW-DF2 its top was over 0.1 eV lower (about 14% of a typical barrier) in 24, and that much higher in 11. Only 10 of the lower ones were converged saddles that lead to the products, and those were at most 0.5 eV lower.", "As a test of the program alone, VASP made r²SCAN+rVV10 single points on the same structures for 1099 steps of smaller fragments without spin. Its barriers differed from our DFT code's by a mean 0.004 eV (0.6% of their mean size), and by at most 0.03."], "outcome": "The top is a saddle that was converged on DFT's forces, with a negative curvature along its mode. DFT relaxations from its two sides gave the structures before and after it. Those could stop at 0.05 eV/Å, so either may be a shelf and no true minimum. The saddle's mode hardly changes the reacting Si–Cl distance, so it's mainly another motion, such as a turn, a slide or an approach to the slab.", "top_above_the_reactants_eV": {"rev-vdW-DF2": 0.29, "r²SCAN+rVV10": 0.27, "optB88-vdW": 0.33, "RPBE": 0.32, "range": "0.06 eV, 20% of their mean size (0.06 eV without RPBE)"}, "reaction_energy_eV": {"rev-vdW-DF2": -0.62, "r²SCAN+rVV10": -0.71, "optB88-vdW": -0.49, "RPBE": -0.4, "range": "0.31 eV, 56% of their mean size (0.22 eV without RPBE)", "signs": "agree"}, "rates": {"about": "By transition-state theory, at kT/h over the highest in free energy of the top and the two sides, with no tunnelling, diffusion or count of equivalent paths. Where two fragments meet, a constant is per site, and is to be multiplied by both coverages. The adsorbate's atoms vibrate harmonically on a rigid slab, with imaginary modes and those under 50 cm⁻¹ raised to that, which understates the entropy of what is loosely bound.", "°C": [200, 300, 400], "forward": {"rev-vdW-DF2_zero_point_change_to_the_top_eV": 0.0, "rev-vdW-DF2_prefactor_over_the_top_at_300_°C_per_s": "7.9e+11", "log10_rate_constant_per_s": {"rev-vdW-DF2": [8.8, 9.4, 9.7], "r²SCAN+rVV10": [9.1, 9.6, 9.9], "optB88-vdW": [8.4, 9.0, 9.5], "RPBE": [8.5, 9.1, 9.5], "range": [0.7, 0.6, 0.4], "range_without_RPBE": [0.7, 0.6, 0.4]}}, "backward": {"rev-vdW-DF2_zero_point_change_to_the_top_eV": 0.0, "rev-vdW-DF2_prefactor_over_the_top_at_300_°C_per_s": "4.7e+12", "log10_rate_constant_per_s": {"rev-vdW-DF2": [3.0, 4.7, 5.9], "r²SCAN+rVV10": [2.3, 4.1, 5.4], "optB88-vdW": [4.0, 5.5, 6.6], "RPBE": [5.0, 6.4, 7.3], "range": [2.7, 2.3, 1.9], "range_without_RPBE": [1.7, 1.4, 1.2]}}}, "in_rev-vdW-DF2": {"apart": {"SiClF*": "Si to 1 Si and 1 Ta", "Cl*": "Cl to 1 Si and 1 Ta", "SiF*": "Si to 2 Si and 2 Ta"}, "along_the_path": {"before": {"eV_against_the_top_on_the_structures_mesh": -0.17, "parting_Si2–Cl3_Å": 2.07, "bonded": "Si to 2 Si and 1 Ta"}, "top": {"eV_against_the_top_on_the_structures_mesh": 0.0, "parting_Si2–Cl3_Å": 2.15, "bonded": "Si to 2 Si"}, "after": {"eV_against_the_top_on_the_structures_mesh": -0.47, "parting_Si2–Cl3_Å": 3.09, "bonded": "Si to 3 Si and 2 Ta; Cl to 1 Si and 1 Ta"}}, "at_the_top": {"bonds_to_the_slab_Å": {"Si2–Si(s)": [2.34, 2.4]}, "own_bonds_Å": {"F1–Si2": 1.62, "Si2–Cl3": 2.15}, "bader_charge_e": -0.26, "bader_charges_e": {"F1": -0.85, "Si2": 1.32, "Cl3": -0.73}, "work_function_eV": {"clean": 4.94, "with_it": 5.11}, "largest_move_of_a_slab_atom_Å": 0.15, "wavenumbers_cm-1": "39i 75 95 109 167 261 308 423 813", "structure_Å": "F1 0.00 0.00 2.67; Si2 0.94 0.10 1.35; Cl3 2.85 0.22 2.32; Si(s) -0.22 1.32 -0.36; Si(s) 1.06 -1.77 -0.05"}}, "run_times": ["a search for a fragment's poses with the learned potential PET-MAD (90 atoms): 401 s on 16 vCPUs (AMD EPYC).", "a search for a step's saddles with the learned potential PET-MAD (90 atoms): 566 s on 16 vCPUs (AMD EPYC).", "rev-vdW-DF2 search for a saddle and its ends in our DFT code, with the learned potential PET-MAD choosing the steps (90 atoms): 1,456 s on 16 vCPUs (AMD EPYC).", "rev-vdW-DF2 relaxation of a slab in our DFT code (87 atoms): 36 s on 16 vCPUs (AMD EPYC).", "rev-vdW-DF2 single point on a slab in our DFT code, with a search for lower electronic states, 3 runs (87 to 90 atoms): 24 to 391 s each on 16 vCPUs (AMD EPYC).", "r²SCAN+rVV10 single point on a slab in our DFT code, with a search for lower electronic states, 2 runs (87 to 90 atoms): 109 to 223 s each on 16 vCPUs (AMD EPYC).", "optB88-vdW single point on a slab in our DFT code, with a search for lower electronic states, 2 runs (87 to 90 atoms): 45 to 98 s each on 16 vCPUs (AMD EPYC).", "RPBE single point on a slab in our DFT code, with a search for lower electronic states, 2 runs (87 to 90 atoms): 39 to 65 s each on 16 vCPUs (AMD EPYC).", "searches for saddles and their ends with a learned potential, and not DFT (90 atoms): 19 s on one shared H100.", "rev-vdW-DF2 force constants of an adsorbate by finite differences in our DFT code (90 atoms): 486 s on 16 vCPUs (AMD EPYC)."]}